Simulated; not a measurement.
{"formula": "Zr2BeP", "space_group": "P2_1/m", "property": "orbital make-up of the electronic states", "method": {"name": "r²SCAN, with Löwdin's projections of the states", "program": "our DFT code", "known_error": "In our tests on 61 crystals, our DFT code and VASP agreed within 0.05 eV on a centre and 1 point on a share nine times in ten, but another choice of orbitals often changes a share by 10 to 60% of itself, and typically moves a centre by 0.1 eV, or by 0.3 for an early metal's d and 0.7 for a metal's p."}, "notes": ["Our DFT code projects the states on free atoms' orbitals, made orthogonal by Löwdin's method, and our own script averages over energy, so counts and shares are approximate.", "A shell's centre is the mean energy of the middle 80% of its filled states, over all its element's atoms, and its marks are the means around their 10% and 90% points. Its count includes its share of the bonds, so a formally empty shell has one too.", "Energies are from the Fermi level, and states are counted down to −17 eV. A shell may have gaps between its marks, so its centre is a mean and needn't be a level. Weight in a distant band can pull a mark far out, and the centre too.", "Densities of states are of both spins, and are converged to about 5%, except beside narrow peaks and in dips. Those at the Fermi level are averaged over about 0.1 eV, so beside a steep edge they take in its tail.", "The rest of the states lies in shells that aren't named, such as most elements' outer s, or in no orbital, as between the atoms. Most metals' empty p shells aren't projected on, so their neighbours' counts and shares take in part of that weight."], "values": {"filled_shells": {"Zr 4d": {"electrons_per_atom": 3.1, "centre_eV": -1.9, "lower_mark_eV": -5.8, "upper_mark_eV": -0.4}, "P 3p": {"electrons_per_atom": 3.5, "centre_eV": -4.47, "lower_mark_eV": -6.1, "upper_mark_eV": -2.5}}, "states_at_the_fermi_level_per_eV_per_atom": 0.47, "mean_states_per_eV_per_atom_in_ranges_from_the_fermi_level": {"−1.5 to 0 eV": 0.73, "−0.3 to 0 eV": 0.49, "0 to 0.3 eV": 0.39, "0 to 1.5 eV": 0.34}, "shares_at_the_fermi_level_percent": {"Zr 4d": 84, "P 3p": 3, "the rest": 13}, "states_at_the_fermi_level_per_eV_per_atom_of_its_element": {"Zr 4d": 0.79, "P 3p": 0.056}}, "structure": {"cell": {"a": 5.191, "b": 3.554, "c": 7.41, "beta": 110.07}, "sites": [["Zr", "2e", 0.2187, 0.25, 0.4273], ["Zr", "2e", 0.7194, 0.25, 0.9271], ["Be", "2e", 0.643, 0.25, 0.2833], ["P", "2e", 0.1519, 0.25, 0.7837]], "relaxed_in": "r²SCAN", "starting_structure": "a calculated one from the Open Quantum Materials Database"}, "ground_state": {"method": "r²SCAN", "program": "our DFT code", "energy_above_hull_meV_per_atom": 0, "magnetic_order": "none"}, "notes_on_the_results": {"notes": ["Within 1.5 eV of the Fermi level the density of states, per eV and atom and averaged over about 0.1 eV, is highest (1.15) at −1.40 eV. It stays above half of that from −1.73 to −0.33 eV, which reaches beyond those 1.5 eV. Within 1.5 eV of the Fermi level it is lowest (0.20) at +0.60 eV."]}, "run_times": {"this_property": ["Our DFT code, r²SCAN single point with density of states (8 atoms, 350 k-points, 2,660-point k-mesh for the density of states): 30 s on 16 vCPUs (Intel Xeon)."]}}